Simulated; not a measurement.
{"formula": "ErPt3", "space_group": "Pm-3m", "property": "relaxed structure and ground state", "method": {"name": "PBE", "program": "our DFT code", "in_general": "The crystal is relaxed with density functional theory in our DFT code, a plane-wave PAW code, using PBE, a GGA functional, with spin. DFT starts from a learned potential's guess (PET-MAD or PET-OMat) where that lies near the starting structure, and from the starting structure too where the guess goes far. A few collinear magnetic orders are tried wherever a moment survives, and the relaxation keeps the starting symmetry unless such an order lowers it. All this is at 0 K, for perfectly ordered crystals, without zero-point energy, spin–orbit coupling, a Hubbard U or long-range dispersion forces.", "caveats": ["Holding 4f in the core can leave false steps in formation energy against La and Lu, which keep it in the valence. We haven't measured them in PBE. A frozen 4f shell overstates the lanthanides' contraction. In our r²SCAN tests against measured cells, insulators' volumes were typically 2% too large with Pr or Nd and 1 to 2% too small with Dy to Tm, against 0.5% too large with Y, La or Lu.", "Our PAW files hold the 4f electrons of Er in the core, as those of a trivalent ion, so its 4f moments and levels are left out unless a method treats that shell by name."]}, "notes": ["Er is calculated as trivalent, with its 4f electrons held in the core, so their moment and levels are left out. Its PAW file is pslibrary's, regenerated by Quantum ESPRESSO 7.5's atomic code with an added f projector that was set by agreement with VASP.", "Holding 4f in the core can leave false steps in formation energy against La and Lu, which keep it in the valence. We haven't measured them in PBE. A frozen 4f shell overstates the lanthanides' contraction. In our r²SCAN tests against measured cells, insulators' volumes were typically 2% too large with Pr or Nd and 1 to 2% too small with Dy to Tm, against 0.5% too large with Y, La or Lu."], "values": {"volume_Å3_per_atom": 17.21, "density_g_per_cm3": 18.15, "formation_energy_eV_per_atom": -1.045, "band_gap_eV": 0.0, "magnetic_order_without_4f_moments": "none"}, "structure": {"cell": {"a": 4.099}, "sites": [["Er", "1a", 0, 0, 0], ["Pt", "3c", 0, 0.5, 0.5]], "relaxed_in": "PBE", "starting_structure": "a measured one from the Crystallography Open Database", "before_relaxation": {"space_group": "Pm-3m", "cell": {"a": 4.052}, "sites": [["Er", "1a", 0, 0, 0], ["Pt", "3c", 0, 0.5, 0.5]]}}, "measured": ["Measured at an unlisted temperature: a = 4.052 Å (Erdmann and Keller, Journal of Solid State Chemistry 7, 40, 1973; COD 1524324). The relaxed volume is 3.5% larger."], "notes_on_the_results": {"notes": ["Relaxed ErPt₃: space group Pm-3m, 4 atoms in the primitive cell, 17.21 Å³ per atom, 18.15 g/cm³", "Neighbours: Er has 12 Pt at 2.90 Å [cuboctahedron]. Pt has 4 Er at 2.90 Å and 8 Pt at 2.90 Å [cuboctahedron].", "Formation energy: −1.045 eV per atom, from hcp Er (space group P6_3/mmc) and fcc Pt (space group Fm-3m).", "Magnetism: no moments. No lower state came from starting with parallel spins. Er's 4f moment is left out, since its 4f electrons are held in the core.", "Band gap (PBE): none, so it is a metal. The density of states at the Fermi level, averaged over about 0.1 eV, is 0.80 per eV per atom."]}, "run_times": {"this_calculation": ["The learned potential PET-OMat, first guess at the structure, which DFT may not use (4 atoms): 12 s on 4 vCPUs (Intel Xeon).", "Our DFT code, PBE single point, 4 runs (4 atoms): from 1 s (500 k-points, light settings) to 2 s (500 k-points, spin-polarised, light settings) on 4 vCPUs (AMD EPYC), summing to 6 s.", "Our DFT code, PBE relaxation, 2 runs (4 atoms): 4 s (9×9×9 k-mesh, 5 steps) and 17 s (3,456 k-points, 4 steps) on 4 vCPUs (AMD EPYC).", "Our DFT code, PBE single point with band energies (4 atoms, 686 k-points, bands at 140 k-points): 3 s on 4 vCPUs (AMD EPYC).", "Together these used 2.8 vCPU-minutes."]}}